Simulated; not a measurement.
{"formula": "K2HgReCl8", "space_group": "P2/m", "property": "electric field gradients and quadrupole couplings", "method": {"name": "r²SCAN+rVV10", "program": "dft", "known_error": "These runs use the DFT code's usual PAW data, as the ground state did."}, "notes": ["The gradients are for atoms at rest. Vzz is the tensor's principal value of largest size. A coupling is the size of eQVzz/h, for the isotope's tabulated quadrupole moment Q (Stone, IAEA, INDC(NDS)-0833, 2021). A site's number counts its element's sites in the structure's order.", "Spin–orbit coupling is left out, which can move the gradients at and beside Hg and Re. In our tests it moved some heavy elements' by next to nothing, and Bi's in Bi₂Se₃ by over half.", "We haven't compared a gradient at Hg with measurement, so the known error doesn't cover it.", "The gradients are those of the magnetic state, whose order, uneven filling of the orbitals or slight distortion can give a site a gradient or an asymmetry that the structure's symmetry forbids. Where it makes a site's atoms differ, the largest is given. An NQR line leaves out the hyperfine field of that order, which would split it.", "The remaining notes are on the crystal's structure and ground state.", "Without a U, the gap in r²SCAN+rVV10 of a compound with moments on an open d shell can be several times too narrow.", "With spin–orbit coupling a gap in r²SCAN+rVV10 is usually too narrow, so it needn't be nearer the real one than the gap without.", "The magnetic orders were compared without spin–orbit coupling, which is strong on Re, and can change which is lowest.", "r²SCAN+rVV10 can choose the wrong magnetic order, or give one to a crystal that really has none."], "values": {"sites": {"K": {"Vzz_1e21_V_per_m2": -1.3, "asymmetry": 0.69, "isotope": "39K", "quadrupole_coupling_size_MHz": 1.9, "highest_NQR_line_MHz": 1.02}, "Hg": {"Vzz_1e21_V_per_m2": -50.3, "asymmetry": 0.36, "Vzz_axis": "towards a neighbouring Cl", "isotope": "201Hg", "quadrupole_coupling_size_MHz": 471, "highest_NQR_line_MHz": 240}, "Re": {"Vzz_1e21_V_per_m2": -6.63, "asymmetry": 0.14, "isotope": "187Re", "quadrupole_coupling_size_MHz": 311, "highest_NQR_line_MHz": 93.0}, "Cl1": {"Vzz_1e21_V_per_m2": 22.5, "asymmetry": 0.01, "isotope": "35Cl", "quadrupole_coupling_size_MHz": 44.5, "highest_NQR_line_MHz": 22.2}, "Cl2": {"Vzz_1e21_V_per_m2": 15.5, "asymmetry": 0.07, "isotope": "35Cl", "quadrupole_coupling_size_MHz": 30.7, "highest_NQR_line_MHz": 15.4}, "Cl3": {"Vzz_1e21_V_per_m2": 15.3, "asymmetry": 0.32, "isotope": "35Cl", "quadrupole_coupling_size_MHz": 30.2, "highest_NQR_line_MHz": 15.3}}}, "structure": {"cell": {"a": 6.245, "b": 8.671, "c": 6.508, "beta": 95.54}, "sites": [["K", "2i", 0, 0.2595, 0], ["Hg", "1g", 0.5, 0, 0.5], ["Re", "1h", 0.5, 0.5, 0.5], ["Cl", "2m", 0.1745, 0, 0.2898], ["Cl", "2n", 0.1622, 0.5, 0.3079], ["Cl", "4o", 0.384, 0.3039, 0.718]], "relaxed_in": "r²SCAN+rVV10", "starting_structure": "a calculated one from the Alexandria database"}, "ground_state": {"method": "r²SCAN+rVV10", "program": "dft", "energy_above_hull_meV_per_atom": 78, "magnetic_order": "antiferromagnetic"}, "run_times": {"this_property": ["r²SCAN+rVV10 single point with electric field gradients (24 atoms, 54 k-points, spin-polarised): 19 s on 16 vCPUs (Intel Xeon)."]}}